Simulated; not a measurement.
{"formula": "C5H7N5O2S", "space_group": "P2_1/c", "property": "refractive index and optical absorption", "method": {"name": "r²SCAN+rVV10 by independent particles, moved to HSE06's gap, without excitons, local fields, phonons or spin–orbit coupling", "program": "dft", "known_error": "In our tests on three crystals of molecules or rare-gas atoms the refractive index was 6 to 9% too high, partly because their relaxed cells are denser than the measured ones."}, "notes": ["Local fields, which are strong in a molecule or a molecular ion, would lower the index most along its bonds, and can halve the birefringence, though they hardly changed a carbonate's.", "The onsets rest on HSE06's gap, which is too narrow in such crystals, and leave out excitons, which lower a real edge and so take back much of that error, or reverse it. In our two tests, that gap lay 0.3 and 0.4 eV above the measured edge of absorption.", "Coordinates of k are in the reciprocal axes of the conventional cell.", "The remaining notes are on the crystal's structure and ground state.", "In a crystal of molecules, the gap in r²SCAN+rVV10 was typically 35 to 45% narrower than by G₀W₀ in our tests."], "values": {"refractive_index_at_long_wavelengths": 1.7, "electronic_permittivity": 2.9, "refractive_index_at_589_nm": 1.73, "refractive_index_at_589_nm_by_polarisation": {"perpendicular to the ab plane": 1.61, "along a": 1.75, "along b": 1.83}, "birefringence_at_long_wavelengths": 0.192, "birefringence_at_589_nm": 0.212, "abbe_number": 32, "onset_of_direct_absorption_at_1_per_μm_eV": 4.15, "onset_above_band_gap_eV": 0.02, "onset_of_direct_absorption_at_10_per_μm_eV": 4.15, "direct_absorption_at_589_nm_per_μm": 0, "efficiency_of_an_ideal_solar_cell_0.5_μm_thick_by_direct_absorption_percent": 0.0}, "structure": {"cell": {"a": 7.983, "b": 9.938, "c": 10.564, "beta": 100.34}, "sites": [["C", "4e", 0.0351, 0.0322, 0.2325], ["C", "4e", 0.0773, 0.0596, 0.8277], ["C", "4e", 0.1579, 0.607, 0.607], ["C", "4e", 0.2264, 0.7133, 0.9583], ["C", "4e", 0.291, 0.6672, 0.5428], ["H", "4e", 0.0272, 0.1124, 0.3], ["H", "4e", 0.1274, 0.743, 0.878], ["H", "4e", 0.1732, 0.6364, 0.0128], ["H", "4e", 0.2097, 0.0708, 0.821], ["H", "4e", 0.3318, 0.6691, 0.9196], ["H", "4e", 0.3416, 0.5894, 0.4864], ["H", "4e", 0.399, 0.6972, 0.6159], ["O", "4e", 0.3387, 0.1815, 0.3296], ["O", "4e", 0.4928, 0.5085, 0.2647], ["N", "4e", 0.0008, 0.1445, 0.9042], ["N", "4e", 0.1882, 0.0015, 0.1922], ["N", "4e", 0.1987, 0.1185, 0.5637], ["N", "4e", 0.2743, 0.2135, 0.5828], ["N", "4e", 0.3662, 0.1842, 0.0927], ["S", "4e", 0.3636, 0.0949, 0.2268]], "relaxed_in": "r²SCAN+rVV10", "starting_structure": "a measured one from the Crystallography Open Database"}, "ground_state": {"method": "r²SCAN+rVV10", "program": "dft", "energy_above_hull_meV_per_atom": 360, "magnetic_order": "none"}, "notes_on_the_results": {"notes": ["Every transition is moved up by 0.98 eV, which makes the least direct gap 4.15 eV, as in HSE06. That is also its band gap, to within 0.02 eV.", "The transition across r²SCAN+rVV10's least direct gap, at the zone-boundary point k = (0.5, 0, 0), is weak: its Kane energy 2|p|²/m is 0.15 eV, as a mean over polarisations. That is summed over the 3 transitions within about 0.03 eV of the lowest. The first transition at that point whose mean Kane energy is 1 eV or more lies 2.24 eV higher. But absorption is strong just above that gap, so the transition across the least direct gap doesn't describe the edge.", "Up to 11 eV, the mean ε₂, smoothed by 0.1 eV, has 5 peaks, of which the lowest in energy and the most prominent are 0.57 at 5.3 eV, 4.0 at 6.6 eV, 6.4 at 7.4 eV and 1.8 at 8.8 eV."]}, "run_times": {"this_property": ["HSE06 single point with band energies (80 atoms, 12 k-points, bands at 7 k-points): 1.9 min on 32 vCPUs (AMD EPYC).", "r²SCAN+rVV10 single point with independent-particle optics (80 atoms, 24 k-points, 337 bands, k·p interpolation between the k-points): 55 s on 16 vCPUs (Intel Xeon).", "r²SCAN+rVV10 single point with independent-particle optics (80 atoms, 24 k-points, 1 k-point for the optics, 113 empty bands): 62 s on 16 vCPUs (Intel Xeon).", "Together these used 94 vCPU-minutes."]}}